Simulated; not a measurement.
{"formula": "RuRhPd", "space_group": "P4/nmm", "property": "relaxed structure and formation energy", "method": {"name": "r²SCAN", "program": "dft", "known_error": "On alloys and other crystals with few anions or none in our tests, it missed measured formation enthalpies by 0.05 eV per atom and volumes by 1.5% on average. Its competing phases and elements may have used any of our builds. Put on one zero, their energies agreed within 0.13 meV per atom in nine of ten, but about one magnetic run in fifty ended in another state."}, "notes": ["A learned potential took the relaxation's first steps, and DFT finished it. No distortion of lower symmetry was looked for, except any that an order of spins or orbitals brings, so the crystal may be unstable against one.", "The hull is built from a list of measured and predicted phases of these elements, in the same method. Most of those were relaxed by a learned potential and then loosely by DFT, which in a few left the potential's cell as it was.", "In our tests the cohesive energies of 22 transition metals missed by 0.4 eV per atom on average, and a compound carries its elements' errors in proportion.", "The states at the Fermi level are averaged over about 0.1 eV.", "The formation energy is relative to hcp Ru, fcc Rh and fcc Pd (ferromagnetic in r²SCAN, unlike the real metal; the moments lower that metal by about 10 meV per Pd atom).", "Our list of phases has no other structure of this formula, so none was compared."], "structure": {"origin_choice": 2, "cell": {"a": 2.692, "c": 11.626}, "sites": [["Ru", "2c", 0.25, 0.25, 0.081], ["Rh", "2c", 0.25, 0.25, 0.7607], ["Pd", "2c", 0.25, 0.25, 0.4111]], "relaxed_in": "r²SCAN", "before_relaxation": {"source": "a calculated one from the Alexandria database", "space_group": "P4/nmm", "origin_choice": 2, "cell": {"a": 2.716, "c": 11.767}, "sites": [["Ru", "2c", 0.25, 0.25, 0.0814], ["Rh", "2c", 0.25, 0.25, 0.761], ["Pd", "2c", 0.25, 0.25, 0.4116]]}}, "values": {"formation_energy_eV_per_atom": 0.037, "energy_above_hull_meV_per_atom": 43, "cohesive_energy_eV_per_atom": 5.24, "band_gap_eV": 0.0, "states_at_fermi_level_per_eV_per_atom": 1.15, "unenhanced_sommerfeld_coefficient_mJ_per_K2_per_mol_of_atoms": 2.71, "density_g_per_cm3": 12.24, "volume_Å3_per_atom": 14.04, "magnetic_order": "none", "dimensions_of_bonding": 3, "is_polar": false, "nearest_neighbours_Å": {"Ru–Rh": 2.65, "Pd–Pd": 2.69}, "neighbours": {"Ru": "4 Rh at 2.65 Å and 8 Ru (4 at 2.68 and 4 at 2.69 Å) [cuboctahedron]", "Rh": "4 Ru at 2.65 Å, 4 Rh at 2.69 Å and 4 Pd at 2.76 Å [cuboctahedron]", "Pd": "8 Pd (4 at 2.69 and 4 at 2.81 Å) and 4 Rh at 2.76 Å [cuboctahedron]"}, "shortest_distances_of_other_pairs_Å": {"Ru–Pd": 3.84}, "lowest_mixture_of_other_formulas": [{"formula": "RuRh", "space_group": "P-3m1", "share_of_atoms": 0.667, "formation_energy_eV_per_atom": -0.008, "structure_is_from": "Alexandria"}, {"formula": "Pd", "share_of_atoms": 0.333}], "energy_above_that_mixture_meV_per_atom": 43}, "notes_on_the_results": {"notes": ["No lower state came from starting with parallel or opposed spins."]}, "run_times": {"relaxation_and_ground_state": ["The learned potential PET-MAD, first guess at the structure, which DFT may not use (6 atoms): 13 s on 4 vCPUs (AMD EPYC).", "r²SCAN single point, 18 runs: from 8 s (6 atoms, 392 k-points, light settings) to 29 s (12 atoms, 196 k-points, spin-polarised, light settings) on 4 vCPUs (AMD EPYC), summing to 5.1 min.", "r²SCAN single point (12 atoms, 200 k-points, spin-polarised, light settings): 13 s on 16 vCPUs (AMD EPYC).", "r²SCAN relaxation (6 atoms, 484 k-points, 6 steps): 20 s on 4 vCPUs (AMD EPYC).", "r²SCAN single point with band energies (6 atoms, 512 k-points, bands at 241 k-points): 16 s on 4 vCPUs (AMD EPYC).", "Together these used 27 vCPU-minutes."]}}